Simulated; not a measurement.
{"formula": "RbTlMgCl6", "space_group": "P312", "property": "band gap", "method": {"name": "HSE06, without phonons or spin–orbit coupling, but for the values that name the coupling", "program": "dft", "known_error": "In our tests on 150 semiconductors to which it gave 1 to 4 eV, HSE06 missed the measured gap by 0.3 eV on average, and was up to about 1 eV too narrow in ionic ones."}, "notes": ["The change that spin–orbit coupling makes to the gap is from HSE06 made self-consistent with it.", "Coordinates of k are in the reciprocal axes of the conventional cell."], "values": {"band_gap_eV": 3.71, "gap_type": "direct", "valence_top_at": "Γ", "conduction_bottom_at": "Γ", "least_direct_gap_eV": 3.71, "band_gap_with_spin_orbit_eV": 3.7, "least_direct_gap_with_spin_orbit_eV": 3.7}, "structure": {"cell": {"a": 6.605, "c": 7.167}, "sites": [["Rb", "1a", 0, 0, 0], ["Tl", "1d", "1/3", "2/3", 0.5], ["Mg", "1f", "2/3", "1/3", 0.5], ["Cl", "6l", 0.3764, 0.0113, 0.2952]], "relaxed_in": "r²SCAN+rVV10", "starting_structure": "a calculated one from the Alexandria database"}, "ground_state": {"method": "r²SCAN+rVV10", "program": "dft", "energy_above_hull_meV_per_atom": 16, "band_gap_eV": 2.92, "band_gap_with_spin_orbit_eV": 2.91, "magnetic_order": "none"}, "notes_on_the_results": {"notes": ["The valence bands are as high at a point near k = (0, 0, 0.25), to within 0.01 eV."]}, "run_times": {"this_property": ["HSE06 single point with band energies, 2 runs (9 atoms, bands at 1 k-point): 13 s (4×4×4 k-mesh) and 14 s (3×3×3 k-mesh) on 16 vCPUs (AMD EPYC).", "HSE06+SOC single point with band energies (9 atoms, 3×3×3 k-mesh, bands at 1 k-point): 1.7 min on 16 vCPUs (Intel Xeon).", "Together these used 35 vCPU-minutes."]}}